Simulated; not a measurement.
{"formula": "C5H9N3O", "space_group": "P2_1/c", "property": "effective masses", "method": {"name": "r²SCAN+rVV10 without spin–orbit coupling or phonons, as the bare bands' conductivity masses, averaged over each edge's carriers at 300 K", "program": "The DFT code and BoltzTraP2 26.3.1"}, "notes": ["A carrier's mass is the harmonic mean over directions.", "The distance to the next band is the least at one k-point, among the states within 0.1 eV of the edge.", "A density-of-states mass gives the effective density of states at 300 K, and can lie under the conductivity mass where a band isn't parabolic.", "The remaining notes are on the crystal's structure and ground state.", "In a crystal of molecules, the gap in r²SCAN+rVV10 was typically 35 to 45% narrower than by G₀W₀ in our tests."], "structure": {"cell": {"a": 8.757, "b": 5.334, "c": 14.185, "beta": 120.55}, "sites": [["C", "4e", 0.051, 0.0985, 0.1601], ["C", "4e", 0.0743, 0.2383, 0.591], ["C", "4e", 0.1762, 0.1765, 0.2654], ["C", "4e", 0.3966, 0.5267, 0.3417], ["C", "4e", 0.4183, 0.5742, 0.6172], ["H", "4e", 0.0043, 0.2355, 0.5026], ["H", "4e", 0.0374, 0.0599, 0.8619], ["H", "4e", 0.1449, 0.5581, 0.8652], ["H", "4e", 0.3442, 0.0769, 0.4219], ["H", "4e", 0.3233, 0.0486, 0.0513], ["H", "4e", 0.3296, 0.5826, 0.1001], ["H", "4e", 0.3669, 0.5304, 0.4078], ["H", "4e", 0.3858, 0.7181, 0.3118], ["H", "4e", 0.3873, 0.5661, 0.683], ["O", "4e", 0.4068, 0.6761, 0.0799], ["N", "4e", 0.2013, 0.0702, 0.647], ["N", "4e", 0.2131, 0.0973, 0.3671], ["N", "4e", 0.2608, 0.123, 0.7543]], "relaxed_in": "r²SCAN+rVV10", "starting_structure": "a measured one from the Crystallography Open Database"}, "values": {"electron_mass_mₑ": 7.4, "electron_masses_by_direction_mₑ": {"at 26° from the normal to the bc plane": 4.2, "at 4° from [10−1]": 8.8, "along b": 19}, "electron_density_of_states_mass_mₑ": 9.3, "effective_density_of_conduction_states_at_300_K_per_cm3": 7.1e+20, "conduction_bottom_at": "Γ", "distance_to_the_next_conduction_band_eV": 0.0, "hole_mass_mₑ": 17, "hole_masses_by_direction_mₑ": {"at 10° from the normal to the ab plane": 13, "along b": 16, "at 10° from a": 27}, "hole_density_of_states_mass_mₑ": 13, "effective_density_of_valence_states_at_300_K_per_cm3": 1.1e+21, "valence_top_at": "Γ", "distance_to_the_next_valence_band_eV": 0.0}, "ground_state": {"method": "r²SCAN+rVV10", "program": "dft", "energy_above_hull_meV_per_atom": 201, "magnetic_order": "none"}, "notes_on_the_results": {"notes": ["The remaining notes are on the crystal's structure and ground state.", "Its volume ends 8% smaller than in the measured structure from which it began. The calculation leaves out thermal and zero-point expansion.", "Another structure of this formula, in space group P2_1/c too, made of separate C₅H₉ON₃ molecules whose atoms are bonded differently, lies 10 meV per atom below the crystal."], "on_the_method": {"known_error": "We have no test on crystals of molecules or on bands as narrow as its electrons' and holes', whose masses depend strongly on the functional, and whose real carriers often hop as small polarons."}}, "run_times": {"this_property": ["r²SCAN+rVV10 single point with band energies, 7 runs (72 atoms, 18 k-points): from 6 s (bands at 2 k-points) to 70 s (bands at 320 k-points) on 16 vCPUs (AMD EPYC), summing to 3.9 min.", "BoltzTraP2, band interpolation and Boltzmann transport (72 atoms, 8 bands, 505 irreducible k-points): 13 s on 4 vCPUs (Intel Xeon).", "Together these used 63 vCPU-minutes."]}}